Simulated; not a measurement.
{"formula": "CdC2O4·3H2O", "space_group": "P-1", "property": "band gap", "method": {"name": "HSE06, without phonons or spin–orbit coupling, but for the values that name the coupling", "program": "dft"}, "notes": ["HSE06's band edges were sought on its k-mesh, at points where the ground state's bands lie at or near their edges, and where its own levels pointed to a narrower gap. So a place that symmetry doesn't fix is usually taken from those bands, and is only rough.", "Coordinates of k are in the reciprocal axes of the conventional cell."], "structure": {"cell": {"a": 5.98, "b": 6.501, "c": 8.352, "alpha": 74.53, "beta": 73.57, "gamma": 80.72}, "sites": [["Cd", "2i", 0.0497, 0.2978, 0.2049], ["H", "2i", 0.0379, 0.8887, 0.1445], ["H", "2i", 0.2405, 1.0093, 0.5678], ["H", "2i", 0.2815, 0.9023, 0.1683], ["H", "2i", 0.3969, 0.8386, 0.6808], ["H", "2i", 0.388, 0.7619, 0.4148], ["H", "2i", 0.3986, 0.3041, 0.722], ["C", "2i", 0.0592, 0.3961, 0.5486], ["C", "2i", 0.4325, 0.584, 0.9414], ["O", "2i", 0.0875, 0.3937, 0.6928], ["O", "2i", 0.1183, 0.2423, 0.4771], ["O", "2i", 0.1581, -0.0133, 0.1135], ["O", "2i", 0.2215, 0.5566, 0.9622], ["O", "2i", 0.2868, 0.8551, 0.6087], ["O", "2i", 0.4318, 0.7231, 0.3034], ["O", "2i", 0.459, 0.2673, 0.1641]], "relaxed_in": "r²SCAN+rVV10", "starting_structure": "a measured one from the Crystallography Open Database"}, "values": {"band_gap_eV": 5.39, "gap_type": "indirect", "valence_top_at": "Γ", "conduction_bottom_at": "near k = (0.11, 0.43, 0.25)", "least_direct_gap_eV": 5.42, "least_direct_gap_at": "Γ", "band_gap_with_spin_orbit_eV": 5.39}, "ground_state": {"method": "r²SCAN+rVV10", "program": "dft", "energy_above_hull_meV_per_atom": 37, "band_gap_eV": 4.05, "magnetic_order": "none"}, "notes_on_the_results": {"notes": ["Spin–orbit coupling doesn't change the gap in r²SCAN on this structure, and so is taken not to change HSE06's."], "on_the_method": {"known_error": "In our tests on crystals other than halides to which it gave 4 to 6 eV, HSE06 missed 14 measured band gaps by 0.4 eV on average, nearly always too narrow, and 28 edges of absorption by as much, either way."}}, "run_times": {"this_property": ["HSE06 single point with band energies (32 atoms, 18 k-points, bands at 11 k-points): 34 s on 16 vCPUs (AMD EPYC).", "r²SCAN single point, 2 runs (32 atoms): 7 s (40 k-points) and 16 s (140 k-points) on 16 vCPUs (AMD EPYC).", "r²SCAN single point with band energies, 3 runs (32 atoms, 40 k-points): from 9 s (bands at 15 k-points) to 24 s (bands at 84 k-points) on 16 vCPUs (AMD EPYC), summing to 48 s.", "r²SCAN+SOC single point with band energies (32 atoms, 40 k-points, with a search for the band edges over many further k-points): 20 s on 16 vCPUs (AMD EPYC).", "Together these used 33 vCPU-minutes.", "Of these, the runs added for a study of the band edges with spin–orbit coupling (methods run: r²SCAN, r²SCAN+SOC) used 24 vCPU-minutes.", "A calculation may also rest on runs that weren't added for it."]}}